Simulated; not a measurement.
{"material": "amorphous Hf₃₅Y₃₄Zr₃₁ oxynitride with 34% N", "family": "amorphous high-κ oxides", "design": {"base": "Hf", "second": "Zr", "second_percent": 31, "third": "Y", "third_percent": 34, "fourth": null, "fourth_percent": 0, "nitrogen": 34}, "nominal_atomic_percent": {"Hf": 13.65, "N": 20.74, "O": 40.26, "Y": 13.26, "Zr": 12.09}, "method": "The learned potential PET-MAD-S 1.6 cooled 6 melts of about 100 atoms (starting temperature 4300 to 4500 K) at 94 to 890 K/ps, with its pressure corrected to DFT's, to 45% of their starting temperature, and then to 300 K in a few ps. r²SCAN+rVV10 then relaxed each glass's atoms and volume at 0 K. Springs kept the hot anions from pairing. So fast a quench leaves more disorder than a real glass has, and the composition may really crystallise or unmix. VASP then calculated the cells in r²SCAN+rVV10 at one k-point, without spin. A cell counts as relaxed if no force is over 0.15 eV/Å. A learned potential proposes how the ions follow a strain or a field, and directions in which it slides are pinned. That can leave one cell's modulus a fifth too high. The moduli are Voigt's averages, an upper bound. Neighbours are counted within 1.32 times the cation's usual distance to its three nearest anions, and their means are over the cations. The mean bond length averages each kind of bond's median. The formation energy is from the elements' crystals and molecules, whose runs had their own cutoff and k-meshes, with no correction. The electrons' responses are plain r²SCAN's. The spectrum is of independent electrons on a finer mesh, with the empty bands raised by HSE06's shift. Tauc's line is fitted where α is 30,000 to 200,000 per cm, and no gap is given where it ends well below the cells' lowest transitions. The index is at 633 nm, from ε∞ in a finite field, with that spectrum's dispersion.", "check_against_measurements": {"summary": "Against measurements on dense films and bulk glasses of oxides and oxynitrides, this method's mean error, and its root-mean-square error in a change, were: density 1% low and 5% (45 cases); Young's modulus 18% low and 21% (29 cases); index 1% high and 3% (34 cases); dielectric constant κ 3% low and 37% (76 cases); Tauc gap 13% low and 23% (31 cases, and 1 with no value). Over amorphous materials of all sorts, they were 1% high and 2% for 50 bond lengths, and 1% high and 13% for 53 coordination numbers. No formation energy or thermal conductivity was compared.", "properties": {"density": {"bar": "met", "least_change_taken_as_resolved": "12%"}, "Young's modulus": {"bar": "missed, with an error in a change of 21% (23% among films), against a bar of 11% and 64% for predicting no change", "least_change_taken_as_resolved": "26%"}, "refractive index": {"bar": "missed, with an error in a change of 4.1% among films, against a bar of 3.5% and 19% for predicting no change", "least_change_taken_as_resolved": "7%"}, "dielectric constant κ": {"bar": "missed, with an error in a change of 37% (45% among films), against a bar of 15% and 90% for predicting no change", "least_change_taken_as_resolved": "57%"}, "Tauc gap": {"bar": "missed, with an error in a change of 23%, against a bar of 9% and 39% for predicting no change", "least_change_taken_as_resolved": "26%"}, "mean bond length": {"bar": "missed, with an error in a change of 2.7% among films, against a bar of 2% and 22% for predicting no change", "least_change_taken_as_resolved": "4%"}, "mean coordination number": {"bar": "missed, with an error in a change of 13% (15% among films), against a bar of 10% and 69% for predicting no change", "least_change_taken_as_resolved": "17%"}}}, "known_limit": "In the comparison with measurements, five of nine films with much La or Zr had a calculated κ of 1.6 to 1.8 times the measured one, though two of LaLuO₃ had a third too little. So a rise in κ that comes from adding either may not be real.", "density_g_per_cm3": {"mean": 6.847, "standard_error": 0.067, "cells": 6}, "youngs_modulus_gpa": {"mean": 131.966, "standard_error": 3.871, "cells": 6}, "refractive_index": {"mean": 2.33, "standard_error": 0.018, "cells": 4}, "static_dielectric_constant": {"mean": 23.087, "standard_error": 1.569, "cells": 4}, "tauc_gap_ev": {"mean": 3.428, "standard_error": 0.056, "cells": 4}, "mean_coordination": {"mean": 5.91, "standard_error": 0.047, "cells": 6}, "mean_bond_length_angstrom": {"mean": 2.202, "standard_error": 0.004, "cells": 6}, "formation_energy_ev_per_atom": {"mean": -3.014, "standard_error": 0.011, "cells": 6}, "reuss_lower_bound_on_youngs_modulus_gpa": 121.725, "neighbours": {"Hf": {"N": {"number": 2.268, "median_distance_angstrom": 2.1}, "O": {"number": 3.317, "median_distance_angstrom": 2.102}}, "N": {"Hf": {"number": 1.5, "median_distance_angstrom": 2.1}, "Y": {"number": 1.145, "median_distance_angstrom": 2.394}, "Zr": {"number": 1.403, "median_distance_angstrom": 2.158}}, "O": {"Hf": {"number": 1.124, "median_distance_angstrom": 2.102}, "Y": {"number": 1.496, "median_distance_angstrom": 2.314}, "Zr": {"number": 1.021, "median_distance_angstrom": 2.147}}, "Y": {"N": {"number": 1.775, "median_distance_angstrom": 2.394}, "O": {"number": 4.525, "median_distance_angstrom": 2.314}}, "Zr": {"N": {"number": 2.417, "median_distance_angstrom": 2.158}, "O": {"number": 3.431, "median_distance_angstrom": 2.147}}}, "spectrum": {"note": "Near and below the gap it includes the defect states that so fast a quench leaves.", "photon_energy_ev": [2.4, 2.9, 3.4, 3.9, 4.4, 4.9, 5.4, 5.9, 6.4], "epsilon_2": [0.0, 0.0, 0.043, 0.45, 1.557, 2.88, 3.893, 4.512, 5.051]}, "notes_on_the_results": {"remarks": ["2 of the 6 melts showed Bragg peaks at first, and ended amorphous only when cooled again, faster.", "HSE06's highest filled and lowest empty levels at Γ, which may be a defect's, lie 3.40, 3.30, 3.73, 3.67 eV apart in the cells. It puts the six levels on each side of the gap 0.83 eV further apart, on average, than r²SCAN does.", "Tauc's line is fitted to the cells' mean r²SCAN spectrum of independent electrons, raised by that much, where α is 30,000 to 200,000 cm⁻¹. α first reaches 10,000 cm⁻¹ at 3.70 eV and 100,000 cm⁻¹ at 4.30 eV.", "The cells' own indices are 2.325, 2.376, 2.289, 2.329, and those cells' mean density is 6.868 g/cm³."]}, "run_times": ["melt and quench on the learned potential PET-MAD-S 1.6 (with VASP's single points, to correct its pressure), 6 runs (100 atoms): 7,759 to 19,771 s each on 4 vCPUs (AMD EPYC).", "r²SCAN+rVV10 relaxation in VASP, 6 runs (100 atoms): 580 to 2,190 s each on 16 vCPUs (AMD EPYC).", "r²SCAN response to a field in VASP, 4 runs (100 atoms): 1,498 to 3,202 s each on 16 vCPUs (AMD EPYC, Intel Xeon).", "r²SCAN+rVV10 force constants in VASP, 4 runs (100 atoms): 747 to 950 s each on 16 vCPUs (AMD EPYC).", "r²SCAN+rVV10 elastic constants in VASP, 6 runs (100 atoms): 849 to 1,878 s each on 16 vCPUs (AMD EPYC, Intel Xeon).", "HSE06 levels in VASP, 4 runs (100 atoms): 264 to 596 s each on 16 vCPUs (AMD EPYC, Intel Xeon).", "r²SCAN optical spectrum in VASP, 4 runs (100 atoms): 714 to 974 s each on 16 vCPUs (AMD EPYC, Intel Xeon)."]}